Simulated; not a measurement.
{"formula": "Ti11O14", "space_group": "P-1", "property": "band gap", "method": {"name": "HSE06, without phonons or spin–orbit coupling", "program": "dft", "known_error": "In our tests on seven magnetic oxides of Ti or V, HSE06's gap was 0.9 to 2.2 eV wider than the measured one."}, "notes": ["Whether the gap is direct is judged in the zone of the magnetic cell, which is twice as large as the crystal's primitive cell and folds its bands.", "HSE06 can hold up moments and open a false gap in a compound that is really a metal, as many with one d electron or a mixed valence are.", "The remaining notes are on the crystal's structure and ground state.", "r²SCAN+U can choose the wrong magnetic order, or give one to a crystal that really has none.", "A U can give moments to a compound with one d electron that really has none, as it does the metal SrVO₃, and VO₂, whose ions really pair.", "With a U, an order of the d orbitals can distort a crystal far more than it really does."], "caution": "The crystal's structure or ground state is in some doubt; see the notes after the results.", "values": {"band_gap_eV": 0.85, "gap_type": "indirect", "least_direct_gap_eV": 1.01, "sizes_of_the_largest_moments_within_atomic_spheres_μB": {"Ti": 0.85}}, "structure": {"cell": {"a": 5.144, "b": 5.173, "c": 10.763, "alpha": 85.24, "beta": 77, "gamma": 70.31}, "sites": [["Ti", "1a", 0, 0, 0], ["Ti", "2i", 0.0715, 0.4933, 0.8516], ["Ti", "2i", 0.2014, 0.5098, 0.5824], ["Ti", "2i", 0.2657, 0.0027, 0.4309], ["Ti", "2i", 0.3749, 0.4924, 0.2697], ["Ti", "2i", 0.4378, 0.0041, 0.1363], ["O", "2i", 0.0465, 0.7339, 0.4247], ["O", "2i", 0.1168, 0.2398, 0.2858], ["O", "2i", 0.1786, 0.7467, 0.1399], ["O", "2i", 0.2352, 0.2533, 0.0024], ["O", "2i", 0.3005, 0.753, 0.8628], ["O", "2i", 0.4055, 0.2369, 0.7183], ["O", "2i", 0.4847, 0.74, 0.5607]], "relaxed_in": "r²SCAN+U (U = 1.4 eV on Ti)", "starting_structure": "a calculated one from the Materials Project"}, "ground_state": {"method": "r²SCAN+U", "program": "dft", "energy_above_hull_meV_per_atom": 43, "band_gap_eV": 0.52, "magnetic_order": "antiferromagnetic"}, "notes_on_the_results": {"notes": ["The remaining notes are on the crystal's structure and ground state.", "The crystal's relaxation began in space group C2/m with 25 atoms in the primitive cell, and didn't keep that symmetry.", "The lowest calculated mixture of competing phases rests on the fitted energy of Ti, with which that metal's compounds are usually off by 0.1 eV for each of its atoms, and seldom by over 0.3. Alloys and other metal-rich compounds of Ti are left out in r²SCAN+U, and one of them might lower the mixture.", "Against the structure on which the magnetic orders were first compared, the lowest one's relaxation shifts atoms by up to 0.13 Å."]}, "run_times": {"this_property": ["HSE06 single point with band energies, 2 runs (50 atoms, 16 k-points, bands at 6 k-points, spin-polarised): 5.8 to 7.5 min each on 32 vCPUs (Intel Xeon).", "PBEsol+U single point, 2 runs (50 atoms, 9 k-points, spin-polarised): 12 to 13 s each on 16 vCPUs (AMD EPYC).", "PBEsol+U search for the lowest filling of the orbitals (50 atoms, 9 k-points, spin-polarised, light settings): 4.9 min on 16 vCPUs (Intel Xeon).", "Together these used 8.5 vCPU-hours."]}}